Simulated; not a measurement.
{"formula": "Zn4SeS3", "space_group": "P-43m", "property": "a dopant's or impurity's charge states, levels and formation energy", "of": {"defect": "Er on Zn's site"}, "series": ["Guests on Zn's site in Zn4SeS3 (P-43m)", "Er on Zn's site in different crystals"], "results": {"r²SCAN": {"method": {"name": "r²SCAN supercell at one k-point, searched from several starting structures in PBEsol, corrected for its size, and set against HSE06's band edges, with the energies of the states that are stable or nearly so from a larger supercell of 96 atoms, with the 4f electrons of Er held in the core, as many as Er³⁺ has", "program": "VASP 6.6.1 for the supercells and the alignment of the band edges, and our DFT code for the host's permittivities, gap in HSE06 and competing phases, with our own scripts for the search, the relaxations and the size correction", "known_error": "As it's run here, 16 levels of single donors were 0.12 eV from measured ones on average, or 39% of their mean depth. It gave no value for 4 more, which may be the harder ones. The tests of the method as it's run here weren't blind: the calculation, and our rules for which values count, were refined after results on those cases had been seen, though nothing was fitted to them. With earlier builds and no larger supercell, a blind test missed our pass mark on 20 donors, whose depths were 0.15 eV from measured ones on average (75% of the mean depth). Any level at which the 4f shell of Er gains or loses an electron is missing, and so is any charge that needs one. Formation energies were checked only for 8 interstitial 3d metals in Si, and were 0.43 eV (16%) from measured ones on average, and mostly too low.", "formation_energies": "They are VASP's, all raised by 0.11 eV, which is our DFT code's difference from it on single points at a charge of +1, each with its own elements. That is because VASP's PAW files here are lighter."}, "values": {"host_band_gap_in_HSE06_eV": 3.03, "stable_charges": [1, -1], "further_charges_may_be_stable": true, "transition_levels": [{"charges": "+1/-1", "above_valence_band_eV": 2.96, "below_conduction_band_eV": 0.07}], "formation_energy_with_fermi_level_at_valence_band_top_eV": {"+1": -0.45, "-1": 5.48}, "formation_energy_with_fermi_level_in_mid_gap_eV": 1.07, "growth_for_these_energies": {"favours_the_defect": "most", "chemical_potentials_from_elements_at_0_K_eV": {"Er": -2.94, "Zn": 0.0}, "in_equilibrium_with": ["the phases into which the crystal would decompose, in its place", "elemental Zn", "solid ZnS from the Materials Project", "solid Er₂S₃ (structure by analogy)"]}}, "bader_charges": {"method": "Bader's partition of r²SCAN's density in our DFT code, on VASP's structures and spins, in units of e. They are usually much smaller than formal charges.", "by_the_cell's_charge": {"+1": {"guest": 1.92, "atom_that_it_replaces": 0.93, "nearest_neighbours": [{"element": "Se", "count": 1, "mean_charge": -0.96, "in_the_perfect_crystal": -0.84}, {"element": "S", "count": 3, "mean_charge": -1.08, "in_the_perfect_crystal": -0.97}]}, "−1": {"guest": 1.81, "atom_that_it_replaces": 0.93, "nearest_neighbours": [{"element": "Zn", "count": 2, "mean_charge": 0.58, "in_the_perfect_crystal": 0.93}, {"element": "Se", "count": 1, "mean_charge": -0.99, "in_the_perfect_crystal": -0.84}, {"element": "S", "count": 3, "mean_charge": -1.09, "in_the_perfect_crystal": -0.97}]}}}, "second_code": {"method": "Our DFT code repeated the stable states in r²SCAN as single points on VASP's structures and spins, with its own PAW files and its own energies of the elements. It then searched each for a lower electronic state, with the spin free and the atoms held. The structures, the band edges, any change in a larger supercell and any hydrogen-like estimate are taken from the first calculation, so those aren't checked.", "levels_above_valence_band": {"(+1/−1)": {"VASP_eV": 2.96, "dft_eV": 2.97, "difference_as_percent_of_the_gap": 0.2}}, "formation_energy_from_the_elements_in_mid_gap": {"VASP_eV": -1.98, "dft_eV": -1.87, "difference_as_percent": 5.5}, "search_by_charge": {"+1": "It found no state more than 0.05 eV lower.", "−1": "It found no state more than 0.05 eV lower."}}, "g0w0": {"method": "Our DFT code ran G₀W₀ from r²SCAN, without spin–orbit coupling, on the host's own cell, with a k-mesh of 3×3×3, and on the defect's closed shells, with the supercell's 48 sites and one k-point. A closed shell's quasiparticle gives the level with the atoms held, and our own code corrects that for the cell's size, taking its charge as a point. VASP's energy of the relaxation that follows is added where an electron leaves, and subtracted where one arrives. A level that takes several electrons at once is the mean of its steps. These levels weren't converged in the cell's size or checked against measurements, and a d or f level can depend strongly on the functional from which G₀W₀ starts.", "host's_gap_eV": 3.4, "levels": {"(+1/−1)": {"r²SCAN's_level_as_percent_of_HSE06's_gap": 98, "G₀W₀'s_level_above_its_valence_band_eV": 3.28, "as_percent_of_its_gap": 96, "steps": [{"from_charge": 1, "to_charge": 0, "G₀W₀'s_level_with_the_atoms_held_eV": 4.09, "r²SCAN's_relaxation_energy_eV": 0.58, "change_in_a_larger_supercell_eV": -0.06}, {"from_charge": -1, "to_charge": 0, "G₀W₀'s_level_with_the_atoms_held_eV": 2.08, "r²SCAN's_relaxation_energy_eV": 1.0, "change_in_a_larger_supercell_eV": 0.03}]}}}}, "HSE06": {"method": {"name": "HSE06 supercell at one k-point, with the atoms relaxed from where r²SCAN left them after a search in PBEsol, and corrected for its size, with r²SCAN's changes of energy in a larger supercell of 96 atoms, with the 4f electrons of Er held in the core, as many as Er³⁺ has", "program": "Our DFT code, after the semilocal runs in VASP 6.6.1, with our own scripts for the search, the relaxations and the size correction", "known_error": "As it's run here, 19 levels of single donors were 0.10 eV from measured ones on average, or 32% of their mean depth. It gave no value for 1 more, which may be the harder ones. The tests of the method as it's run here weren't blind: the calculation, and our rules for which values count, were refined after results on those cases had been seen, though nothing was fitted to them. With an earlier build of VASP, no larger supercell and the atoms held, a blind test missed our pass mark on 20 donors, whose depths were 0.13 eV from measured ones on average (59% of the mean depth). Any level at which the 4f shell of Er gains or loses an electron is missing, and so is any charge that needs one."}, "values": {"host_band_gap_eV": 3.03, "stable_charges": [1, 0], "transition_levels": [{"charges": "+1/0", "rests_on": "a hydrogen-like model with r²SCAN's band mass", "above_valence_band_eV": 3.0, "below_conduction_band_eV": 0.03, "kind": "shallow donor"}]}}, "DD-RSH-CAM": {"method": {"name": "DD-RSH-CAM supercell at one k-point, with the atoms relaxed from where r²SCAN left them after a search in PBEsol, and corrected for its size, with r²SCAN's changes of energy in a larger supercell of 96 atoms, with the 4f electrons of Er held in the core, as many as Er³⁺ has", "program": "Our DFT code, after the semilocal runs in VASP 6.6.1, with our own scripts for the search, the relaxations and the size correction", "known_error": "As it's run here, 20 levels of single donors were 0.15 eV from measured ones on average, or 50% of their mean depth, and mostly too deep. The tests of the method as it's run here weren't blind: the calculation, and our rules for which values count, were refined after results on those cases had been seen, though nothing was fitted to them. With an earlier build of VASP, no larger supercell and the atoms held, a blind test missed our pass mark on 17 donors, whose depths were 0.19 eV from measured ones on average (79% of the mean depth). Any level at which the 4f shell of Er gains or loses an electron is missing, and so is any charge that needs one."}, "values": {"host_band_gap_eV": 3.71, "stable_charges": [1, -1], "further_charges_may_be_stable": true, "transition_levels": [{"charges": "+1/-1", "above_valence_band_eV": 3.48, "below_conduction_band_eV": 0.23}]}}}, "agreement": "The functionals r²SCAN, HSE06 and DD-RSH-CAM agree that this defect can turn positive (a donor level), but not on whether it can also turn negative (an acceptor level): in r²SCAN and DD-RSH-CAM it is stable at a charge of +1 and −1; in HSE06 at +1 and 0. A level counts here however deep it is, and needn't dope the crystal. Further charges may be stable in r²SCAN and DD-RSH-CAM. The one level that can be compared is (+1/−1): r²SCAN and DD-RSH-CAM put it 98% and 94% of the way up their gaps, and differ by 4% of the gap. These results aren't independent: the hybrids start from r²SCAN's structures and spins, or from each other's, and try no other charge, and r²SCAN takes HSE06's band edges.", "formation_energy_from_the_elements_in_mid_gap": {"about": "The guest comes from its element at 0 K, and any atom that it replaces returns to its own, so no compound limits their chemical potentials. The Fermi level is in the middle of HSE06's gap, and each method has its own lowest charge there. The elements have r²SCAN's structures and magnetic orders in each method, but for weak moments and moves worth under 0.05 eV, and any change that r²SCAN found in a larger supercell is added in each. Unless it's noted otherwise, the r²SCAN and rev-vdW-DF2 values are VASP's, shifted by our DFT code's difference from it on single points in r²SCAN. The HSE06 value comes from the same code and supercells as its levels, with no dispersion forces. The rev-vdW-DF2 value comes from single points in VASP on r²SCAN's structures and spins, at each charge within 0.5 eV of the lowest in r²SCAN. HSE06's and rev-vdW-DF2's formation energies haven't been checked against measurements. The 4f electrons of Er are held in the core, in the metal too, which may move all these values alike by some tenths of an eV.", "r²SCAN": {"program": "VASP, shifted towards our DFT code", "charge": 1, "energy_eV": -1.87}, "HSE06": {"program": "our DFT code", "charge": 1, "energy_eV": -1.71, "by_charge_with_fermi_level_at_valence_band_top_eV": {"+1": -3.23}}, "rev-vdW-DF2": {"program": "VASP, shifted towards our DFT code", "charge": 1, "energy_eV": -1.53}, "agreement": {"on_the_sign": "they agree", "spread_eV": 0.34, "spread_as_percent_of_the_mean_size": 20}}, "explaining_quantities": {"about": "These are for the first supercell, and the charges that came out stable, except those whose energy is only an estimate. Each functional relaxes from the last one's structure, and stops once it's predicted to gain under 8 meV more (16 in r²SCAN, after its first step), so distances may be a few hundredths of an Å off its own minimum, or still the last one's. One k-point can split bonds that should be equal, by as much as 6% for a soft centre in a narrow gap, and so a splitting of that size doesn't show a real distortion. A guest's move off its site may be false too. Orbitals are Kohn–Sham ones at the supercell's one k-point, which misses the band edges, and count from that functional's own valence-band top with no correction for the cell's charge, so they aren't transition levels. The nearest atoms needn't all be bonded.", "host_band_edges_on_r²SCAN's_structure_with_the_mean_potentials_aligned": {"r²SCAN": {"valence_band_top_eV": 0.0, "conduction_band_bottom_eV": 2.4}, "HSE06": {"valence_band_top_eV": -0.42, "conduction_band_bottom_eV": 2.62}}, "host_static_permittivity_in_r²SCAN_principal_values": [8.8, 8.8, 8.8], "r²SCAN": {"moments_and_shares": "within VASP's atomic spheres", "nearest_atoms_of_the_replaced_atom_Å": {"S": [2.34, 2.34, 2.34], "Se": [2.42]}, "by_charge": {"+1": {"no_atom_moved_in_this_functional": true, "nearest_atoms_Å": {"S": [2.56, 2.56, 2.56], "Se": [2.66]}, "guest_off_its_site_Å": 0.08, "largest_move_of_a_host_atom_Å": 0.25, "the_cell's_moment_μB": 0, "highest_filled_orbital": {"eV": -0.54, "percent_on_the_guest": 1}, "lowest_empty_orbital": {"eV": 3.34, "percent_on_the_guest": 46}}, "-1": {"nearest_atoms_Å": {"S": [2.56, 2.56, 2.58], "Se": [2.76], "Zn": [2.99, 3.08]}, "guest_off_its_site_Å": 0.24, "largest_move_of_a_host_atom_Å": 0.8, "the_cell's_moment_μB": 0, "highest_filled_orbital": {"eV": 1.48, "percent_on_the_guest": 18}, "lowest_empty_orbital": {"eV": 3.4, "percent_on_the_guest": 46}}}}, "HSE06": {"moments_and_shares": "Hirshfeld's and Voronoi's, in our DFT code", "nearest_atoms_of_the_replaced_atom_Å": {"S": [2.34, 2.34, 2.34], "Se": [2.42]}, "by_charge": {"+1": {"nearest_atoms_Å": {"S": [2.57, 2.57, 2.57], "Se": [2.65]}, "guest_off_its_site_Å": 0.06, "largest_move_of_a_host_atom_Å": 0.25, "the_cell's_moment_μB": 0, "highest_filled_orbital": {"eV": -0.56, "percent_on_the_guest": 0}, "lowest_empty_orbital": {"eV": 4.05, "percent_on_the_guest": 23}}}}, "DD-RSH-CAM": {"moments_and_shares": "Hirshfeld's and Voronoi's, in our DFT code", "nearest_atoms_of_the_replaced_atom_Å": {"S": [2.34, 2.34, 2.34], "Se": [2.42]}, "by_charge": {"+1": {"nearest_atoms_Å": {"S": [2.56, 2.56, 2.56], "Se": [2.63]}, "guest_off_its_site_Å": 0.06, "largest_move_of_a_host_atom_Å": 0.24, "the_cell's_moment_μB": 0, "highest_filled_orbital": {"eV": -0.55, "percent_on_the_guest": 0}, "lowest_empty_orbital": {"eV": 4.67, "percent_on_the_guest": 22}}, "-1": {"nearest_atoms_Å": {"S": [2.56, 2.56, 2.57], "Se": [2.77], "Zn": [3.04, 3.11]}, "guest_off_its_site_Å": 0.26, "largest_move_of_a_host_atom_Å": 0.72, "the_cell's_moment_μB": 0, "highest_filled_orbital": {"eV": 2.01, "percent_on_the_guest": 11}, "lowest_empty_orbital": {"eV": 4.77, "percent_on_the_guest": 28}}}}}, "structure": {"host": {"relaxed_in": "r²SCAN", "relaxed_by": "our DFT code", "cell": {"a": 5.459}, "sites": [["Zn", "4e", 0.2564, 0.2564, 0.2564], ["Se", "1a", 0, 0, 0], ["S", "3c", 0, 0.5, 0.5]], "starting_structure": "an ordered model of a disordered alloy, made by putting other elements into a structure from the Materials Project or the Crystallography Open Database and relaxing it with the learned potential PET-OMat"}, "defect_in_r²SCAN": {"supercell_vectors_Å": [[-5.459, -5.459, 5.459], [-5.459, 5.459, 5.459], [-5.459, 0.0, -10.918]], "the_16_nearest_atoms_from_the_guest_by_charge_Å": {"+1": [["S", 1.4, 1.44, -1.59], ["S", 1.41, -1.59, 1.43], ["S", -1.59, 1.42, 1.41], ["Se", -1.55, -1.52, -1.53], ["Zn", 2.67, 2.68, -0.02], ["Zn", 2.67, -0.02, 2.69], ["Zn", -0.04, 2.68, 2.68], ["Zn", 2.66, -0.06, -2.91], ["Zn", 2.67, -2.92, -0.05], ["Zn", -2.93, -0.06, 2.67], ["Zn", -0.1, 2.69, -2.92], ["Zn", -0.07, -2.92, 2.69], ["Zn", -2.93, 2.69, -0.08], ["Zn", -0.04, -2.88, -2.89], ["Zn", -2.9, -2.88, -0.03], ["Zn", -2.91, -0.01, -2.89]], "-1": [["S", 1.27, -1.81, 1.29], ["S", 1.3, 1.31, -1.78], ["S", -1.83, 1.29, 1.26], ["Se", -1.64, -1.56, -1.58], ["Zn", 0.32, 2.11, 2.09], ["Zn", 2.14, 0.27, 2.2], ["Zn", 2.31, 2.34, 0.13], ["Zn", 2.61, -0.23, -2.99], ["Zn", -0.19, 2.61, -3.0], ["Zn", 2.62, -2.98, -0.22], ["Zn", -3.01, -0.19, 2.62], ["Zn", -0.21, -2.99, 2.65], ["Zn", -3.09, 2.61, -0.17], ["Zn", -0.18, -2.92, -2.97], ["Zn", -3.0, -2.93, -0.11], ["Zn", -3.01, -0.08, -2.95]]}}}, "notes": {"on all the methods": ["Charges from +1 to −3 were calculated, in a supercell of 48 atoms whose images lie 9.5 Å apart. There, at one mean-value k-point, away from Γ, VASP relaxed 48 defect structures with PBEsol, and then, with r²SCAN, the best at each charge that the defect held. A relaxation stops, often at its first step in the second functional, once it is predicted to gain under 4 meV more in the first or 8 meV in the second (16 after its first step), and that gain is counted. One that runs out of steps may have up to 50 meV left. The size correction (after Kumagai and Oba) uses a static permittivity of 8.8. Of the structures in PBEsol, 20 began from random distortions, at charges of +1, 0 and −1. Where PBEsol left other forms near the best there, the lowest few were relaxed in r²SCAN too. Last, eight in PBEsol began from the best structure of a nearby charge. That stage found no clearly lower state that is counted. Since the first supercell's size can decide between close structures, two more of them, at a charge of −1, were relaxed in r²SCAN in a larger one too. No clearly lower state came of that.", "The 4f electrons of Er are held in the core, so any band edge, level or trapping that they would bring is left out.", "Only the nearest neighbours are listed, so longer bonds may be left out.", "Every value leaves out spin–orbit coupling, which in r²SCAN narrows the host's gap by 0.05 eV (2%).", "The host was relaxed with its symmetry kept. On a coarser k-mesh that both codes took, VASP's gap with the supercell's PAW files differs from our DFT code's in HSE06 by −0.020 eV (−0.7%), and in DD-RSH-CAM by −0.018 eV (−0.5%).", "DD-RSH-CAM's share of exact exchange comes from the electronic permittivity in r²SCAN, and wasn't made self-consistent. Fitted to the screening in the random-phase approximation on r²SCAN's bands, its inverse range is 1.28 Å⁻¹.", "The search can still miss a lower structure. In 91 settled defects of a random sample, twelve further random starting structures at each charge that they held lowered the least energy at some Fermi level by over 0.1 eV in 11, in r²SCAN's first supercell. The median of those falls was 0.4 eV (17% of the gap), and the largest 1.9 eV. Counting unstable charges too, 27 of 424 states fell by over 0.1 eV. This record's values include no such further random structures.", "To scale any error here, 0.1 eV is 3.3% of this crystal's gap in HSE06. The tests and other runs of ours that the methods' notes cite mostly used earlier builds of the programs."], "on r²SCAN": ["Aligned by the mean electrostatic potential, HSE06's valence-band top lies 0.42 eV below r²SCAN's, and its conduction-band bottom 0.22 eV above r²SCAN's, whose gap is 2.40 eV with the supercell's settings. Unless it is said below, a deep level stays put while those edges move, so its depth changes by that edge's shift.", "With r²SCAN, VASP also relaxed the states that are stable or nearly so in a larger supercell, of 96 atoms whose images lie 13.4 Å apart, and corrected them likewise. That changed their energies by −0.02 eV at +1, −0.08 eV at 0 and −0.05 eV at −1. The results include those changes, while the structures are the first cell's. Any other charge takes the change of the nearest one that was repeated. Counting from the valence-band top, the first cell alone gave (+1/−1) at 2.98 eV.", "The level (+1/−1) takes more than one electron at once, but there the charge 0 lies 0.04 eV higher by a hydrogen-like estimate, so near that a negative U isn't shown.", "At a charge of +1, it has 3 S at 2.56 Å and 1 Se at 2.66 Å, where Zn had 3 S at 2.34 Å and 1 Se at 2.42 Å. At a charge of −1, it has 3 S at 2.57 Å, 1 Se at 2.76 Å and 2 Zn at 2.99 to 3.08 Å, where Zn had 3 S at 2.34 Å and 1 Se at 2.42 Å, and 2 Zn atoms have moved 0.6 to 0.8 Å towards the defect's site.", "These energies put the crystal 8 meV per atom above its competing phases of other formulas, which is within the functional's error, so it is taken as level with them, which narrows the chemical potentials' range or fixes them.", "With the Fermi level at the valence-band top, the formation energy is 9.53 eV at a charge of −2 and 12.91 eV at −3. By these runs those charges are never stable, and in a larger cell the defect may not keep them.", "With the Fermi level less than 0.45 eV above the valence-band top its energy is below zero, so it would form until it had pushed the Fermi level back.", "The level (+1/−1) lies so near the conduction-band bottom that the charge −1 may not be stable. HSE06 often makes so wide a gap too narrow, by a few tenths of an eV or, in the widest, by over 2 eV, so levels may lie further from one edge or both than is given, and one just inside the true gap may be missed. The edges' error also passes into the formation energies of charged states, and of those with a shallow or localised carrier.", "The chemical potentials rest on energies at 0 K in r²SCAN, by our DFT code, of the elements, the host and any competing phases, each relaxed within its symmetry and searched for lower magnetic states in small cells. Those phases were picked from lists of known and predicted crystals by earlier calculations and learned potentials' estimates, so one may have been missed. Unmeasured cells that seem to be only the host with a little of the guest weren't counted.", "In our DFT code's runs too the 4f electrons of Er were held in the core, which can put a potential that is counted from the metal some tenths of an eV off.", "This Er has its usual valence at a charge of +1, so at −1 the last electrons may be trapped on the host's atoms beside it."], "on HSE06": ["Our DFT code then relaxed the perfect cell and five of the defect's structures in HSE06, on the same lattice. The perfect cell's atoms hardly moved. The valence-band top and the gap of 3.03 eV are HSE06's by our DFT code for the crystal's own cell, whose atoms were relaxed likewise, but on a k-mesh and with its symmetry kept. That hardly changed the gap.", "At each structure's end our DFT code searched for a lower electronic state, with the net spin free. The atoms were held in that search, so it can miss a state that is lower only once they have moved. For the states that count it found none more than 0.03 eV lower.", "With r²SCAN, VASP also relaxed the states that are stable or nearly so in a larger supercell, of 96 atoms whose images lie 13.4 Å apart, and corrected them likewise. That changed their energies by −0.02 eV at +1, −0.08 eV at 0 and −0.05 eV at −1. HSE06 wasn't run in that cell, and its energies at those charges are given the same changes. Any other charge takes the change of the nearest one that was repeated.", "As the Fermi level rises through the gap, the defect's charge goes from +1 to 0. (+1/0) is shallow: no deeper state of its electron was found, and a hydrogen-like model with a calculated band mass of 0.19 free-electron masses binds it by roughly 0.034 eV. No negative state was found to be stable in the gap (though −1 misses by only 0.03 eV).", "Counting from the valence-band top, the study from r²SCAN's energies, in the same gap, has (+1/−1) at 2.96 eV.", "At a charge of +1, it has 3 S at 2.57 Å and 1 Se at 2.65 Å, where Zn had 3 S at 2.34 Å and 1 Se at 2.42 Å.", "At a charge of −1 it can rearrange, but the best such structure that was found misses being stable by 0.03 eV where it comes nearest: it has 3 S at 2.58 Å, 1 Se at 2.76 Å and 2 Zn at 3.00 to 3.09 Å, where Zn had 3 S at 2.34 Å and 1 Se at 2.42 Å, and 2 Zn atoms have moved 0.6 to 0.8 Å towards the defect's site.", "The defect's own relaxation in HSE06 gained 0.00 eV at +1, 0.01 eV at 0, 0.01 eV at −1, 0.02 eV at −2 and 0.03 eV at −3.", "A shallow level's depth isn't the hybrid's own, since the model takes the mass and permittivity that the study in r²SCAN used. HSE06 often makes so wide a gap too narrow, by a few tenths of an eV or, in the widest, by over 2 eV, so levels may lie further from one edge or both than is given, and one just inside the true gap may be missed."], "on DD-RSH-CAM": ["Our DFT code then relaxed the perfect cell and five of the defect's structures in DD-RSH-CAM, on the same lattice. The perfect cell's atoms hardly moved. The valence-band top and the gap of 3.71 eV are DD-RSH-CAM's by our DFT code for the crystal's own cell, whose atoms were relaxed likewise, but on a k-mesh and with its symmetry kept. That widened the gap by 0.01 eV. DD-RSH-CAM's share of exact exchange falls from 100% at short range to 18% at long range, which is the inverse of the crystal's electronic permittivity, and is half way between at 0.4 Å.", "At each structure's end our DFT code searched for a lower electronic state, with the net spin free. The atoms were held in that search, so it can miss a state that is lower only once they have moved. For the states that count it found none more than 0.03 eV lower.", "With r²SCAN, VASP also relaxed the states that are stable or nearly so in a larger supercell, of 96 atoms whose images lie 13.4 Å apart, and corrected them likewise. That changed their energies by −0.02 eV at +1, −0.08 eV at 0 and −0.05 eV at −1. DD-RSH-CAM wasn't run in that cell, and its energies at those charges are given the same changes. Any other charge takes the change of the nearest one that was repeated.", "As the Fermi level rises through the gap, the defect's charge goes from +1 to −1. (+1/−1) lies 3.48 eV above the valence-band top and 0.23 eV below the conduction-band bottom. It takes more than one electron at once, but there the charge 0 lies 0.02 eV higher, so near that a negative U isn't shown.", "Counting from the valence-band top, the study from r²SCAN's energies, in HSE06's gap of 3.0 eV, has (+1/−1) at 2.96 eV. That puts (+1/−1) 0.07 eV below HSE06's conduction-band bottom.", "At a charge of +1, it has 3 S at 2.56 Å and 1 Se at 2.63 Å, where Zn had 3 S at 2.34 Å and 1 Se at 2.42 Å. At a charge of −1, it has 3 S at 2.56 Å, 1 Se at 2.77 Å and 2 Zn at 3.04 to 3.11 Å, where Zn had 3 S at 2.34 Å and 1 Se at 2.42 Å, and lies 0.3 Å off the site, and 2 Zn atoms have moved 0.6 to 0.7 Å towards the defect's site.", "The defect's own relaxation in DD-RSH-CAM gained 0.01 eV at +1, 0.01 eV at 0, 0.05 eV at −1, 0.05 eV at −2 and 0.14 eV at −3.", "The following capture's numbers are only for information, and aren't settled, since one of its two states isn't counted as stable. At a charge of −1 the defect can capture a hole from the valence-band top, which frees 3.45 eV. The atoms then move, by 7.3 amu^½ Å in mass-weighted distance, and give 1.05 eV to phonons, so the emission peaks at 2.41 eV. Of that relaxation, 0.10 eV is the correction for the cell's size, mostly for the ions' polarisation beyond it. The motion and its forces are only those within the cell. By the forces that set off that motion, the phonons' mean energy is 23 meV, and so the Huang–Rhys factor is 45. That makes the band 0.37 eV wide at half its height in the cold, and 0.57 eV at 300 K. The two states' parabolas cross 1.4 eV up, which is the classical barrier to capture without light. Any error in DD-RSH-CAM's gap passes into these energies. This capture is at the level (0/−1), 3.45 eV above the valence-band top and 0.25 eV below the conduction-band bottom. That isn't among the levels above, since the state at a charge of 0 misses being stable by 0.02 eV where it comes nearest. In that state, with one unpaired electron, it has 3 S at 2.58 Å and 1 Se at 2.74 Å, where Zn had 3 S at 2.34 Å and 1 Se at 2.42 Å, and lies 0.3 Å off the site.", "This Er has its usual valence at a charge of +1, so at −1 the last electrons may be trapped on the host's atoms beside it."]}, "run_times": ["HSE06 single point, with a search for lower states, in our DFT code (48 atoms): 137 s on 8 vCPUs (AMD EPYC).", "HSE06 relaxation, with a search for lower states, in our DFT code, 6 runs (48 atoms): 163 to 667 s each on 8 vCPUs (Intel Xeon).", "HSE06 band edges of the host in our DFT code, 2 runs (8 atoms): 12 to 21 s each on 16 vCPUs (AMD EPYC).", "HSE06 relaxation of the host's own cell in our DFT code (8 atoms): 12 s on 8 vCPUs (AMD EPYC).", "DD-RSH-CAM single point, with a search for lower states, in our DFT code, 2 runs (48 atoms): 236 to 272 s each on 8 vCPUs (AMD EPYC).", "DD-RSH-CAM relaxation, with a search for lower states, in our DFT code, 6 runs (48 atoms): 260 to 783 s each on 8 vCPUs (AMD EPYC, Intel Xeon).", "DD-RSH-CAM band edges of the host in our DFT code, 2 runs (8 atoms): 18 to 28 s each on 16 vCPUs (AMD EPYC).", "DD-RSH-CAM relaxation of the host's own cell in our DFT code (8 atoms): 11 s on 8 vCPUs (AMD EPYC).", "HSE06 single point of a reference in our DFT code, 2 runs (2 atoms): 21 to 30 s each on 8 vCPUs (AMD EPYC).", "r²SCAN single point, with a search for lower states, in our DFT code, 3 runs (48 atoms): 31 to 51 s each on 8 vCPUs (AMD EPYC, Intel Xeon).", "r²SCAN single point of a reference in our DFT code, 2 runs (2 atoms): 5 to 8 s each on 8 vCPUs (AMD EPYC).", "G₀W₀ of the host in our DFT code (8 atoms): 8 s on 16 vCPUs (AMD EPYC).", "G₀W₀ of a doped supercell in our DFT code, 2 runs (48 atoms): 136 to 166 s each on 16 vCPUs (AMD EPYC)."]}